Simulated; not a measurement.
{"formula": "Rb3VF6", "space_group": "C2/m", "property": "surface energy and band edges", "of": {"face": "(1 1 0)", "termination": "half a plane of Rb, with RbF at 1.21 Å beneath it as cut"}, "method": {"name": "r²SCAN+U (U = 1 eV on V) on a slab", "program": "dft"}, "notes": ["The cut leaves half of one plane on each side, and a face that ends in a whole plane can have very different values.", "The cut breaks 25.0 Rb–F (2.68 to 3.40 Å) bonds per nm², for the two new faces together.", "The slab is bare and stoichiometric. A learned potential (PET-OMat) chose its cut and starting positions, from which r²SCAN+U relaxed it, with its middle held.", "The remaining notes are on the crystal's structure and ground state.", "In our tests on five chlorides and bromides, the gap in r²SCAN with a U was up to 1.5 eV too narrow. We have tested no fluoride, whose gap may be several eV too narrow.", "r²SCAN+U can choose the wrong magnetic order, or give one to a crystal that really has none.", "With a U, an order of the d orbitals can distort a crystal far more than it really does."], "caution": "Some of these results are doubtful; see the notes after them.", "structure": {"cell": {"a": 10.83, "b": 6.266, "c": 6.544, "beta": 123.47}, "sites": [["Rb", "2a", 0, 0, 0], ["Rb", "4i", 0.2405, 0, 0.732], ["V", "2d", 0, 0.5, 0.5], ["F", "4i", 0.2973, 0, 0.2128], ["F", "8j", 0.0514, 0.2805, 0.3477]], "relaxed_in": "r²SCAN+U (U = 1 eV on V)", "starting_structure": "a calculated one from the Materials Cloud three-dimensional crystals database, as copied in the data set Massive Atomic Diversity", "slab": {"atoms": 60, "thickness_A": 15.4, "surface_cell": {"a": 6.54, "b": 11.01, "gamma": 87.0}}}, "values": {"surface_energy_J_per_m2": null, "ionisation_energy_eV": null, "electron_affinity_eV": null}, "ground_state": {"method": "r²SCAN+U", "program": "dft", "energy_above_hull_meV_per_atom": 0, "magnetic_order": "ferromagnetic", "kind_of_order_is_decided_in_this_method": false}, "notes_on_the_results": {"notes": ["More than 3.5 Å below the face, neighbouring atoms move 0.7 Å against each other as the slab relaxes, so it may no longer be a piece of this crystal. So its figures are unreliable, and none is given as a value.", "In the slab's middle, the orbitals that have a U started from the crystal's own filling. Near its faces they went on from a thinner slab's, which had started from that too. The free atoms were slightly shaken. Some or all of the outer V ions ended in another filling than the crystal's. The outer ions' other fillings weren't searched, and one may lie lower.", "The remaining notes are on the crystal's structure and ground state.", "The crystal's relaxation moved far from the starting structure.", "The crystal's relaxation began in space group Fm-3m with 10 atoms in the primitive cell, and didn't keep that symmetry.", "The magnetic order is undecided, since the lowest states are too close to rank with confidence."], "on_the_method": {"known_error": "None applies, since it gives no value."}}, "run_times": {"this_property": ["The learned potential PET-OMat, first guess at the structure, which DFT may not use (10 atoms): 11 s on 4 vCPUs (AMD EPYC).", "The learned potential PET-OMat, screening and relaxations of candidate slabs, 3 runs (at most 96 atoms): from 1.9 min (1 face) to 8.2 min (12 faces) on 16 vCPUs (AMD EPYC), summing to 12 min.", "r²SCAN+U relaxation in a fixed cell, 9 runs (spin-polarised): from 23 s (10 atoms, 96 k-points, 5 steps) to 6.3 min (60 atoms, 6 k-points, cell with vacuum, 12 steps) on 16 vCPUs (AMD EPYC), summing to 24 min.", "r²SCAN+U single point (10 atoms, 96 k-points, spin-polarised): 30 s on 4 vCPUs (AMD EPYC).", "r²SCAN+U single point, 8 runs (spin-polarised): from 11 s (20 atoms, 40 k-points) to 81 s (60 atoms, 12 k-points, cell with vacuum) on 16 vCPUs (AMD EPYC), summing to 6.3 min.", "r²SCAN+U single point with band energies, 3 runs (60 atoms, bands at 17 k-points, spin-polarised, cell with vacuum): from 2.4 min (12 k-points) to 3.1 min (8 k-points) on 16 vCPUs (AMD EPYC), summing to 8.2 min.", "r²SCAN+U single point with band energies (10 atoms, 48 k-points, bands at 1 k-point, spin-polarised): 16 s on 4 vCPUs (AMD EPYC).", "HSE06 single point with band energies (10 atoms, 48 k-points, bands at 1 k-point, spin-polarised): 27 s on 16 vCPUs (AMD EPYC).", "Together these used 14 vCPU-hours.", "These runs were for 3 cuts of its faces together."]}}